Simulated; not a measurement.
{"formula": "Cu3Mo2O9", "space_group": "Pnma", "property": "electric field gradients and quadrupole couplings", "method": {"name": "r²SCAN+U (U = 3 eV on Cu and 2.7 eV on Mo)", "program": "dft", "known_error": "In our tests on 74 crystals, none a known magnet or with a U, 83 quadrupole couplings lay typically 10% from the measured ones, but small ones can be far off, and in four salts with nearly degenerate d orbitals Fe's Mössbauer splittings were mostly 1.6 to 3 times too large."}, "notes": ["The gradients are for atoms at rest. Vzz is the tensor's principal value of largest size. A coupling is the size of eQVzz/h, for the isotope's tabulated quadrupole moment Q (Stone, IAEA, INDC(NDS)-0833, 2021). A site's number counts its element's sites in the structure's order.", "The gradients are those of the magnetic state, whose order, uneven filling of the orbitals or slight distortion can give a site a gradient or an asymmetry that the structure's symmetry forbids. Where it makes a site's atoms differ, the largest is given. An NQR line leaves out the hyperfine field of that order, which would split it.", "The remaining notes are on the crystal's structure and ground state.", "In our tests on ten oxides and oxychlorides of divalent Cu, the gap in r²SCAN with a U missed measured ones by 0.4 eV on average, and was from 1.0 too narrow to 0.4 too wide.", "r²SCAN+U can choose the wrong magnetic order, or give one to a crystal that really has none."], "caution": "Some of these results are doubtful; see the notes after them.", "values": {"sites": {"Cu1": {"Vzz_1e21_V_per_m2": 14.1, "asymmetry": 0.62, "Vzz_axis": "towards a neighbouring O", "isotope": "63Cu", "quadrupole_coupling_size_MHz": 75.0, "highest_NQR_line_MHz": 39.8}, "Cu2": {"Vzz_1e21_V_per_m2": -17.1, "asymmetry": 0.3, "Vzz_axis": "at 85° to its shortest bond (to O)", "isotope": "63Cu", "quadrupole_coupling_size_MHz": 90.8, "highest_NQR_line_MHz": 46.1}, "Cu3": {"Vzz_1e21_V_per_m2": -18.7, "asymmetry": 0.12, "Vzz_axis": "at 86° to its shortest bond (to O)", "isotope": "63Cu", "quadrupole_coupling_size_MHz": 99.5, "highest_NQR_line_MHz": 49.9}, "Mo1": {"Vzz_1e21_V_per_m2": 3.17, "asymmetry": 0.16, "isotope": "95Mo", "quadrupole_coupling_size_MHz": 1.69, "highest_NQR_line_MHz": 0.504}, "Mo2": {"Vzz_1e21_V_per_m2": -1.68, "asymmetry": 0.09, "isotope": "95Mo", "quadrupole_coupling_size_MHz": 0.895, "highest_NQR_line_MHz": 0.268}, "O1": {"Vzz_1e21_V_per_m2": 4.82, "asymmetry": 0.41, "isotope": "17O", "quadrupole_coupling_size_MHz": 2.98, "highest_NQR_line_MHz": 0.868}, "O2": {"Vzz_1e21_V_per_m2": -2.27, "asymmetry": 0.35, "isotope": "17O", "quadrupole_coupling_size_MHz": 1.4, "highest_NQR_line_MHz": 0.411}, "O3": {"Vzz_1e21_V_per_m2": 4.75, "asymmetry": 0.11, "isotope": "17O", "quadrupole_coupling_size_MHz": 2.94, "highest_NQR_line_MHz": 0.88}, "O4": {"Vzz_1e21_V_per_m2": 1.7, "asymmetry": 0.45, "isotope": "17O", "quadrupole_coupling_size_MHz": 1.05, "highest_NQR_line_MHz": 0.304}, "O5": {"Vzz_1e21_V_per_m2": 2.0, "asymmetry": 0.53, "isotope": "17O", "quadrupole_coupling_size_MHz": 1.24, "highest_NQR_line_MHz": 0.354}, "O6": {"Vzz_1e21_V_per_m2": -4.67, "asymmetry": 0.71, "isotope": "17O", "quadrupole_coupling_size_MHz": 2.89, "highest_NQR_line_MHz": 0.801}, "O7": {"Vzz_1e21_V_per_m2": -4.31, "asymmetry": 0.89, "isotope": "17O", "quadrupole_coupling_size_MHz": 2.67, "highest_NQR_line_MHz": 0.718}}}, "structure": {"cell": {"a": 7.739, "b": 6.869, "c": 14.608}, "sites": [["Cu", "4a", 0, 0, 0], ["Cu", "4c", 0.1582, 0.25, 0.1366], ["Cu", "4c", 0.2992, 0.25, 0.9343], ["Mo", "4c", 0.1434, 0.25, 0.3835], ["Mo", "4c", 0.2458, 0.25, 0.6616], ["O", "4c", 0.0406, 0.25, 0.6078], ["O", "4c", 0.0911, 0.25, 0.0095], ["O", "4c", 0.1858, 0.25, 0.2653], ["O", "4c", 0.2158, 0.25, 0.778], ["O", "4c", 0.4226, 0.25, 0.0972], ["O", "8d", 0.1314, 0.5384, 0.1278], ["O", "8d", 0.2364, 0.037, 0.4334]], "relaxed_in": "r²SCAN+U (U = 3 eV on Cu and 2.7 eV on Mo)", "starting_structure": "a calculated one from the Materials Project"}, "ground_state": {"method": "r²SCAN+U", "program": "dft", "energy_above_hull_meV_per_atom": 9, "magnetic_order": "antiferromagnetic"}, "notes_on_the_results": {"notes": ["By Löwdin's projections, Cu1's d orbitals hold 9.24 electrons, and dxy + dx²−y² − (dxz + dyz)/2 − dz² is +0.66, with z along the axis of Vzz; Cu2's d orbitals hold 9.23 electrons, and dxy + dx²−y² − (dxz + dyz)/2 − dz² is −0.65, with z along the axis of Vzz; Cu3's d orbitals hold 9.22 electrons, and dxy + dx²−y² − (dxz + dyz)/2 − dz² is −0.69, with z along the axis of Vzz. These counts move charge from anions to cations, so they compare only between sites with like neighbours, and to about 0.03 electron. A positive imbalance makes Vzz more positive, but uneven p orbitals, which aren't counted, often outweigh it.", "Where the asymmetry is near 1, Vzz's sign and axis say little.", "The remaining notes are on the crystal's structure and ground state.", "The crystal's relaxation began in space group Pna2_1 with 56 atoms in the primitive cell, and ended within 0.03 Å of the higher symmetry of space group Pnma.", "The electrons with a U may settle in several states, and this is the lowest that a search found in this cell."]}, "run_times": {"this_property": ["r²SCAN+U single point with electric field gradients (56 atoms, 60 k-points, spin-polarised): 9.8 min on 16 vCPUs (AMD EPYC).", "r²SCAN+U single point (56 atoms, 60 k-points, spin-polarised): 11 min on 16 vCPUs (AMD EPYC).", "Together these used 5.4 vCPU-hours."]}}